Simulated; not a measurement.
{"formula": "Er2Mn12P7", "space_group": "P-6", "property": "orbital make-up of the electronic states", "method": {"name": "r²SCAN, with Löwdin's projections of the states", "program": "our DFT code", "known_error": "In our tests on 61 crystals, our DFT code and VASP agreed within 0.05 eV on a centre and 1 point on a share nine times in ten, but another choice of orbitals often changes a share by 10 to 60% of itself, and typically moves a centre by 0.1 eV, or by 0.3 for an early metal's d and 0.7 for a metal's p."}, "notes": ["Our DFT code projects the states on free atoms' orbitals, made orthogonal by Löwdin's method, and our own script averages over energy, so counts and shares are approximate.", "A shell's centre is the mean energy of the middle 80% of its filled states, over all its element's atoms, and its marks are the means around their 10% and 90% points. Its count includes its share of the bonds, so a formally empty shell has one too.", "Energies are from the Fermi level, and states are counted down to −12 eV, or −17 for Er 5d and P 3p. A shell may have gaps between its marks, so its centre is a mean and needn't be a level. Weight in a distant band can pull a mark far out, and the centre too.", "Densities of states are of both spins, and are converged to about 5%, except beside narrow peaks and in dips. Those at the Fermi level are averaged over about 0.1 eV, so beside a steep edge they take in its tail.", "The rest of the states lies in shells that aren't named, such as most elements' outer s, or in no orbital, as between the atoms. Most metals' empty p shells aren't projected on, so their neighbours' counts and shares take in part of that weight.", "The d shell of Er is wide enough to take in part of the neighbours' states, so its weight in the filled states and at the Fermi level can be too high.", "The remaining notes are on the crystal's structure and ground state.", "Er is calculated as trivalent, with its 4f electrons held in the core, so their moment and levels are left out. Its PAW file is pslibrary's, regenerated with an added f projector that was set by agreement with VASP.", "r²SCAN can give a metal moments that are too large, or that the real one lacks, and can choose the wrong order.", "r²SCAN's large moments on Mn made several metals' volumes over 5% too large in our tests."], "caution": "The crystal's structure or ground state is in some doubt; see the notes after the results.", "structure": {"cell": {"a": 9.612, "c": 3.654}, "sites": [["Er", "1a", 0, 0, 0], ["Er", "1d", "1/3", "2/3", 0.5], ["Mn", "3j", 0.0989, 0.3821, 0], ["Mn", "3j", 0.3913, 0.2181, 0], ["Mn", "3k", 0.0516, 0.765, 0.5], ["Mn", "3k", 0.5349, 0.104, 0.5], ["P", "1e", "2/3", "1/3", 0], ["P", "3j", 0.0844, 0.6208, 0], ["P", "3k", 0.2471, 0.0444, 0.5]], "relaxed_in": "r²SCAN", "starting_structure": "a calculated one from the Materials Project"}, "values": {"filled_shells": {"Er 5d": {"electrons_per_atom": 2.5, "centre_eV": null, "lower_mark_eV": null, "upper_mark_eV": -0.6}, "Mn 3d": {"electrons_per_atom": 5.8, "centre_eV": -2.75, "lower_mark_eV": -5.1, "upper_mark_eV": -0.8}, "P 3p": {"electrons_per_atom": 4.0, "centre_eV": -4.83, "lower_mark_eV": -6.7, "upper_mark_eV": -1.8}}, "states_at_the_fermi_level_per_eV_per_atom": 0.54, "mean_states_per_eV_per_atom_in_ranges_from_the_fermi_level": {"−1.5 to 0 eV": 0.65, "−0.3 to 0 eV": 0.52, "0 to 0.3 eV": 0.53, "0 to 1.5 eV": 0.61}, "shares_at_the_fermi_level_percent": {"Mn 3d": 74, "Er 5d": 8, "P 3p": 7, "the rest": 11}, "states_at_the_fermi_level_per_eV_per_atom_of_its_element": {"Er 5d": 0.46, "Mn 3d": 0.71, "P 3p": 0.11}}, "ground_state": {"method": "r²SCAN", "program": "our DFT code", "energy_above_hull_meV_per_atom": 0, "magnetic_order_without_4f_moments": "antiferromagnetic"}, "notes_on_the_results": {"notes": ["Part of Er 5d lies far down, among the s bands, which pull its lower mark down to −9.8 eV, and can pull its centre too, which comes out at −3.46 eV, so neither is given as a value.", "Within 1.5 eV of the Fermi level the density of states, per eV and atom and averaged over about 0.1 eV, is highest (0.88) at the upper end of that range. Within 1.5 eV of the Fermi level it is lowest (0.45) at −0.35 eV.", "The remaining notes are on the crystal's structure and ground state.", "A non-collinear magnetic order, of which none was calculated, is likely to be lower.", "In its magnetic order, a distortion strains the crystal by up to 0.3% and shifts atoms by up to 0.04 Å, which is averaged out in the structure that is given."]}, "run_times": {"this_property": ["Our DFT code, r²SCAN single point with density of states (42 atoms, 120 k-points, 504-point k-mesh for the density of states, spin-polarised): 28 min on 16 vCPUs (AMD EPYC)."]}}